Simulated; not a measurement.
{"formula": "C13H12N4O2", "space_group": "P2_1/m", "property": "Bader charges", "method": {"name": "r²SCAN+rVV10, with Bader's analysis of the density", "program": "our DFT code", "known_error": "In our tests on over 100 crystals, our DFT code's and VASP's mean charges of an element differed by 0.01 e in the median, and by about 0.3 e at most, in perchlorates, where our DFT code's match a calculation with all the electrons."}, "notes": ["Sites are numbered by element in the order of the structure's list, and are given only where an element's atoms differ by 0.05 e or more.", "A Bader charge is not an oxidation state: in a salt it's usually smaller, and in an alloy it also counts how the atoms share the space.", "Our own script averages the atoms' charges, and gives any maximum of the density on a bond between two like atoms of a non-metal or metalloid to those atoms."], "caution": "The crystal's structure or ground state is in some doubt; see the notes after the results.", "structure": {"cell": {"a": 7.718, "b": 6.19, "c": 12.203, "beta": 94.91}, "sites": [["C", "2e", 0.0182, 0.25, 0.4872], ["C", "2e", 0.0575, 0.25, 0.6006], ["C", "2e", 0.2434, 0.25, 0.6456], ["C", "2e", 0.4287, 0.25, 0.2587], ["C", "2e", 0.4274, 0.25, 0.9171], ["C", "2e", 0.5893, 0.25, 0.1012], ["C", "2e", 0.5899, 0.25, 0.9853], ["C", "2e", 0.7462, 0.25, 0.1674], ["C", "2e", 0.7305, 0.25, 0.5118], ["C", "2e", 0.7501, 0.25, 0.9394], ["C", "2e", 0.7692, 0.25, 0.6256], ["C", "2e", 0.9025, 0.25, 0.119], ["C", "2e", 0.905, 0.25, 0.005], ["H", "2e", 0.0276, 0.25, 0.9683], ["H", "2e", 0.1225, 0.25, 0.4329], ["H", "2e", 0.1545, 0.25, 0.7979], ["H", "2e", 0.2916, 0.25, 0.2735], ["H", "2e", 0.3076, 0.25, 0.9586], ["H", "2e", 0.5963, 0.25, 0.4779], ["H", "2e", 0.6645, 0.25, 0.6796], ["H", "2e", 0.7488, 0.25, 0.2562], ["H", "2e", 0.7507, 0.25, 0.8508], ["H", "2e", 1.0237, 0.25, 0.171], ["H", "4f", 0.4909, 0.1048, 0.2948], ["O", "2e", 0.3632, 0.25, 0.5856], ["O", "2e", 0.4321, 0.25, 0.1421], ["N", "2e", 0.2642, 0.25, 0.757], ["N", "2e", 0.4245, 0.25, 0.8113], ["N", "2e", 0.8548, 0.25, 0.4423], ["N", "2e", 0.9328, 0.25, 0.6703]], "relaxed_in": "r²SCAN+rVV10", "starting_structure": "a measured one from the Crystallography Open Database"}, "values": {"mean_charges_e": {"C": 0.41, "H": 0.11, "O": -1.19, "N": -1.05}, "charges_of_unlike_sites_e": {"C1": 0.58, "C2": 0.55, "C3": 1.54, "C4": 0.45, "C5": 0.66, "C6": 0.53, "C7": 0.02, "C8": -0.04, "C9": 0.57, "C10": -0.02, "C11": 0.54, "C12": -0.05, "C13": -0.02, "H1": 0.03, "H2": 0.09, "H3": 0.45, "H4": 0.03, "H5": 0.07, "H6": 0.12, "H7": 0.13, "H8": 0.11, "H9": 0.07, "H10": 0.05, "H11": 0.06, "O1": -1.23, "O2": -1.16, "N1": -0.87, "N2": -0.78, "N3": -1.28, "N4": -1.28}, "mean_basin_volumes_Å3": {"C": 9.4, "H": 6.3, "O": 16.3, "N": 14.4}}, "ground_state": {"method": "r²SCAN+rVV10", "program": "our DFT code", "energy_above_hull_meV_per_atom": 278, "magnetic_order": "none"}, "notes_on_the_results": {"notes": ["The remaining notes are on the crystal's structure and ground state.", "In our tests on crystals of molecules, so narrow a gap in r²SCAN+rVV10 was typically 25 to 40% narrower than HSE06's, which may itself be too narrow."]}, "run_times": {"this_property": ["Our DFT code, r²SCAN+rVV10 single point with Bader charges (62 atoms, 72 k-points): 32 s on 16 vCPUs (Intel Xeon)."]}}